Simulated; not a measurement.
{"formula": "BaIn2Br6", "space_group": "R3", "property": "relaxed structure and formation energy", "method": {"name": "r²SCAN+rVV10", "program": "dft"}, "notes": ["The hull is built from a list of measured and predicted phases of these elements, in the same method. Most of those were relaxed by a learned potential and then loosely by DFT, which in a few left the potential's cell as it was.", "A label such as In1 counts that element's sites, in the structure's order.", "The formation energy is relative to bcc Ba, fcc In and solid Br₂.", "Our list of phases has no other structure of this formula, so none was compared.", "The gap of a halide in r²SCAN+rVV10 is typically 25 to 35% too narrow, by our tests."], "caution": "Some of these results are doubtful; see the notes after them.", "values": {"formation_energy_eV_per_atom": -1.445, "energy_above_hull_meV_per_atom": 21, "cohesive_energy_eV_per_atom": 3.27, "band_gap_eV": 2.34, "gap_is_direct": false, "least_direct_gap_eV": 2.94, "density_g_per_cm3": 4.92, "volume_Å3_per_atom": 31.71, "magnetic_order": "none", "dimensions_of_bonding": 3, "is_polar": true, "nearest_neighbours_Å": {"In–Br": 2.67, "Ba–Br": 3.25}, "neighbours": {"Ba": "9 Br (3 at 3.25, 3 at 3.52 and 3 at 3.82 Å) [3 more Br at 4.27 Å]", "In1": "6 Br at 2.67 Å [InBr₆ octahedron]", "In2": "9 Br (3 at 3.29, 3 at 3.59 and 3 at 3.77 Å) [3 more Br at 4.22 Å]", "Br1": "3 In (1 at 2.67, 1 at 3.59 and 1 at 3.77 Å) and 1 Ba at 3.25 Å", "Br2": "2 In at 2.67 and 3.29 Å and 2 Ba at 3.52 and 3.82 Å"}, "lowest_mixture_of_other_formulas": [{"formula": "InBr3", "space_group": "C2/m", "share_of_atoms": 0.37, "formation_energy_eV_per_atom": -1.007, "structure_is_from": "the Materials Project"}, {"formula": "BaBr2", "space_group": "Pnma", "share_of_atoms": 0.333, "formation_energy_eV_per_atom": -2.556, "structure_is_from": "the Materials Project"}, {"formula": "In7Br9", "space_group": "Pa-3", "share_of_atoms": 0.296, "formation_energy_eV_per_atom": -0.812, "structure_is_from": "the Materials Project"}], "energy_above_that_mixture_meV_per_atom": 21}, "structure": {"cell": {"a": 7.506, "c": 17.55}, "sites": [["Ba", "3a", 0, 0, 0], ["In", "3a", 0, 0, 0.2636], ["In", "3a", 0, 0, 0.5108], ["Br", "9b", 0.0039, 0.5701, 1.0163], ["Br", "9b", 0.1055, 0.3353, 0.8446]], "relaxed_in": "r²SCAN+rVV10", "before_relaxation": {"source": "a calculated one from the Alexandria database", "space_group": "R3", "cell": {"a": 7.872, "c": 18.268}, "sites": [["Ba", "3a", 0, 0, 0], ["In", "3a", 0, 0, 0.228], ["In", "3a", 0, 0, 0.4579], ["Br", "9b", 0.0235, 0.5977, 0.9808], ["Br", "9b", 0.1011, 0.355, 0.8082]]}}, "notes_on_the_results": {"notes": ["DFT reaches this structure both by itself and after a learned potential has taken the relaxation's first steps. No distortion of lower symmetry was looked for, except any that an order of spins or orbitals brings, so the crystal may be unstable against one.", "The crystal's relaxation moved far from the starting structure.", "Through its 9 Br, Ba shares a face with 1 In, edges with 9 In, and corners with 6 Ba. Through its 6 Br, In1 shares faces with 1 Ba and 1 In, and edges with 3 Ba and 3 In. Through its 9 Br, In2 shares a face with 1 In, edges with 6 Ba and 3 In, and corners with 6 In.", "No moments survive from a start with parallel spins.", "The band gap is indirect, from the zone-boundary point k = (0, 0, 1.5) to Γ. The least direct gap lies at a point near k = (0.04, 0.08, 0.06). Here k is in the reciprocal axes of the conventional cell."], "on_the_method": {"known_error": "On compounds with a large volume per atom in our tests, it missed measured formation enthalpies by 0.06 eV per atom and volumes by 1.7% on average. Its competing phases and elements may have used any of our builds. Put on one zero, their energies agreed within 0.13 meV per atom in nine of ten, but about one magnetic run in fifty ended in another state."}}, "run_times": {"relaxation_and_ground_state": ["The learned potential PET-MAD, first guess at the structure, which DFT may not use (9 atoms): 14 s on 4 vCPUs (AMD EPYC).", "r²SCAN+rVV10 single point, 2 runs (9 atoms, 3×3×3 k-mesh, spin-polarised): 10 to 11 s each on 4 vCPUs (Intel Xeon).", "r²SCAN+rVV10 relaxation, 2 runs (9 atoms, 3×3×3 k-mesh): 15 s (7 steps) and 32 s (10 steps) on 4 vCPUs (Intel Xeon).", "r²SCAN+rVV10 relaxation (9 atoms, 5×5×5 k-mesh, 2 steps): 10 s on 16 vCPUs (Intel Xeon).", "r²SCAN+rVV10 single point with band energies, 4 runs (9 atoms, 50 k-points): from 9 s (bands at 6 k-points) to 23 s (bands at 41 k-points) on 4 vCPUs (Intel Xeon), summing to 56 s.", "Together these used 12 vCPU-minutes."]}}